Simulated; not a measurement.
{"material": "amorphous SiO₂/largely crystalline HfO₂ with an oxide layer of 75% La and 25% Al", "family": "dipole layers between amorphous silica and largely crystalline hafnia", "design": {"dopant": "La", "codopant": "Al", "share": 25}, "added_cations_1e14_per_cm2": {"Al": 1.81, "La": 5.44}, "method": "Learned potentials made this structure. NEP89 quenched the two films, and PET-MAD relaxed them, and then, with every mass set to 25 u, melted the middle of the stack at 5000 K, held it at 3200 K for 4.5 ps, cooled it to 1400 K in 9 ps and then to 100 K, and relaxed it. r²SCAN at 500 eV (PAW, Γ point, dipole correction) then relaxed it for up to 12 steps, towards 0.12 eV/Å. Atoms tagged 0 stayed where the potentials put them, and those tagged 2 moved as one body. The undoped stacks' and crystalline oxides' values were calculated beforehand in the DFT code, with the same PAW files. A threshold shift is the vacuum step of a blank, which is the same stack with a layer of HfO₂, less this stack's.", "check_against_measurements": "This method missed its check: for six elements, differences between mean shifts were 0.32 V off, where 0.25 was allowed and predicting no change gives 0.44. That supports a large change's direction, and not its size. The other quantities are unchecked. Measured with Al alone, in other stacks: +40 mV for each 10¹⁴/cm² (Suarez-Segovia et al., IEEE Electron Device Letters), and +0.12 V for 0.56 nm of its oxide (Zheng et al., IEEE Transactions on Electron Devices, 2022).", "limits": "There is no silicon channel, gate metal or fixed charge, and the layer was put at the interface by hand. The potentials have no explicit long-range electrostatics. PET-MAD's energies favour large dipoles more than r²SCAN's do, so it probably exaggerates differences between layers. The slab's free faces can set its gap. The melt's height is fixed by an assumed volume for each oxide, which the added thickness mostly repeats.", "note": "This is one small glass. Its step scatters from glass to glass by 0.6 to 1.2 V, depending on the layer, so only the mean of many is a prediction. A state's shares are as the DFT code divides it among the atoms, and another division would give other shares.", "zero_of_the_shifts": "The blank only adds HfO₂ to HfO₂, which should shift nothing, yet its vacuum step lies 0.26 ± 0.05 V from that of the stack with no layer, for an unknown cause. So the zero of these shifts is unsure by about that much, and those from the blank were mostly more negative than the measured ones.", "threshold_shift_of_all_cells_V": {"mean": -0.486, "standard_error": 0.073, "cells": 128, "mean_from_the_stack_with_no_layer": -0.221}, "r2SCAN": {"vacuum_step_hafnia_less_silica_eV": -1.025, "slab_gap_eV": 4.28, "highest_filled_state_shares": {"O": 0.94, "Si": 0.02, "Hf": 0.0, "La": 0.04, "Al": 0.0}, "lowest_empty_state_shares": {"O": 0.41, "Si": 0.0, "Hf": 0.56, "La": 0.03, "Al": 0.0}, "threshold_shift_V": -0.525, "largest_force_left_eV_per_angstrom": 0.08, "dopants": {"Al": {"effective_coordination_number": 3.47, "oxygen_bond_angstrom": 1.715, "share_of_its_oxygens_on_Si": 0.86, "share_of_its_oxygens_on_Hf": 0.14}, "La": {"effective_coordination_number": 5.03, "oxygen_bond_angstrom": 2.421, "share_of_its_oxygens_on_Si": 0.62, "share_of_its_oxygens_on_Hf": 0.38}}, "Si_O_Si_bridges": 39, "oxygens_on_one_Si": 18, "O_O_bonds": 0}, "structure_from_the_learned_potentials": {"cell_angstrom": [10.5, 10.5, 29.0], "elements": "O O Si O O O O O O O Si O O O Si Si O O Si Si O O Si Si O O Si O Si Si O Si Si Si Si Si O Si Si O Si O Si O O O O O Si O O O O O O Si O O O O O O O Si O O Si O O O O O Hf O O Hf O O O O O Hf Hf Hf O Hf O O O O Hf O O O Hf O O Hf Hf O O O O O O O Hf O O O Hf Hf Hf O O O O O O O O Hf O O O Hf Hf Hf O Hf O Hf O O Hf O O O O Hf Hf Hf O O La O O O Al O O La La O O La La O La Al O O O O", "tags": "01011101001011010000100101111100011100000000010100001111011111011111100021121221221111222221221111221121121221112112212122112112122221121122122111111111111111111111", "positions_angstrom": [[8.918, 8.432, 8.252], [4.057, 8.721, 12.602], [9.775, 1.052, 7.018], [7.899, 0.362, 10.592], [0.388, 8.634, 9.924], [6.468, 2.428, 10.993], [4.837, 8.443, 7.85], [3.874, 4.804, 11.892], [6.283, 1.078, 8.466], [0.777, 1.049, 6.431], [8.151, 3.124, 15.248], [5.702, 6.305, 5.422], [3.212, 9.389, 9.742], [4.802, 6.312, 9.803], [7.134, 6.383, 6.294], [3.574, 8.403, 14.18], [3.78, 4.45, 5.167], [2.109, 9.531, 5.306], [1.842, 8.138, 6.148], [5.511, 2.351, 7.82], [8.419, 7.137, 16.419], [2.535, 3.349, 7.121], [4.111, 5.93, 5.818], [9.434, 4.651, 10.097], [6.579, 3.515, 7.598], [2.495, 7.129, 14.143], [0.317, 1.867, 9.689], [2.419, 6.74, 10.766], [1.074, 6.488, 13.69], [9.539, 7.805, 9.678], [4.159, 5.885, 7.441], [8.142, 3.76, 7.32], [2.794, 3.078, 8.69], [1.582, 1.271, 12.215], [3.453, 5.573, 10.448], [2.682, 4.079, 12.862], [8.94, 2.442, 6.719], [2.239, 0.499, 6.004], [9.228, 8.556, 6.662], [8.087, 7.658, 5.892], [5.133, 6.892, 8.285], [8.111, 5.044, 6.295], [3.501, 2.99, 5.856], [4.367, 2.756, 8.889], [4.866, 2.257, 6.346], [0.364, 1.046, 11.105], [2.849, 6.98, 5.499], [8.226, 6.998, 13.519], [3.508, 9.333, 8.18], [3.264, 0.193, 7.286], [6.653, 6.576, 7.836], [2.259, 8.384, 7.717], [7.331, 2.46, 13.978], [1.417, 5.092, 12.936], [2.158, 2.78, 12.057], [4.397, 10.27, 12.115], [0.204, 7.961, 6.204], [2.676, 4.47, 9.543], [0.027, 3.404, 10.157], [0.221, 7.529, 12.776], [8.674, 8.006, 11.065], [2.856, 0.347, 11.943], [8.663, 4.085, 8.83], [6.479, 0.984, 10.173], [5.283, 0.018, 10.77], [8.57, 4.606, 11.452], [9.128, 8.01, 12.64], [1.847, 1.894, 9.175], [9.878, 6.177, 9.667], [9.102, 10.183, 6.409], [2.8, 1.732, 5.074], [9.939, 0.973, 8.638], [10.378, 8.079, 23.5], [5.113, 7.959, 20.201], [5.089, 5.251, 20.268], [6.878, 2.831, 23.502], [1.599, 5.234, 20.256], [1.631, 4.124, 23.874], [3.378, 1.356, 22.113], [3.329, 7.727, 18.303], [10.376, 9.331, 21.916], [3.378, 2.83, 23.5], [4.963, 1.136, 18.4], [10.344, 9.17, 19.773], [8.517, 7.989, 19.665], [8.785, 6.554, 18.29], [8.628, 1.686, 23.926], [3.378, 6.607, 22.114], [6.879, 6.606, 22.114], [8.627, 9.374, 23.874], [8.628, 5.494, 22.401], [8.685, 10.435, 20.247], [10.379, 6.608, 22.11], [1.627, 1.684, 23.924], [1.651, 1.267, 18.515], [0.103, 6.035, 14.944], [3.29, 10.45, 18.322], [10.338, 3.83, 19.718], [3.378, 8.08, 23.501], [5.128, 1.684, 23.926], [1.596, 10.496, 20.247], [6.934, 0.316, 18.409], [10.378, 1.357, 22.114], [3.349, 5.264, 18.287], [6.881, 5.514, 18.372], [5.129, 6.934, 23.926], [5.077, 6.659, 18.705], [6.877, 9.33, 21.918], [10.377, 4.081, 21.92], [5.079, 0.007, 20.205], [6.87, 9.267, 19.779], [8.723, 1.252, 17.952], [6.88, 8.079, 23.501], [1.611, 7.973, 20.193], [0.005, 2.568, 18.03], [5.124, 4.125, 23.875], [8.625, 4.126, 23.876], [5.283, 0.731, 16.476], [6.878, 1.357, 22.114], [3.35, 2.491, 18.119], [8.63, 6.934, 23.926], [5.128, 0.244, 22.401], [8.754, 5.256, 20.208], [1.632, 2.75, 19.966], [3.378, 4.08, 21.916], [3.428, 3.847, 19.71], [6.961, 4.073, 19.811], [1.627, 0.244, 22.399], [6.332, 8.181, 18.034], [5.128, 5.494, 22.402], [5.127, 9.374, 23.874], [8.627, 0.245, 22.401], [6.878, 4.079, 21.918], [10.485, 5.203, 18.132], [3.343, 9.116, 19.85], [1.626, 9.375, 23.872], [8.711, 0.105, 16.256], [8.483, 2.77, 19.55], [3.378, 9.329, 21.917], [10.378, 2.83, 23.502], [1.665, 6.583, 18.757], [1.627, 5.494, 22.402], [1.627, 6.934, 23.926], [5.379, 2.82, 19.536], [3.712, 1.27, 15.002], [3.114, 3.626, 14.347], [7.899, 4.714, 14.966], [9.735, 2.806, 14.985], [1.996, 8.262, 10.173], [0.794, 0.994, 13.573], [1.616, 1.367, 16.354], [6.636, 4.13, 12.402], [6.696, 9.271, 15.992], [2.672, 9.631, 14.771], [0.067, 7.746, 18.202], [0.341, 10.118, 15.442], [0.942, 3.646, 16.033], [7.823, 2.673, 16.773], [8.692, 1.05, 12.528], [8.782, 6.215, 14.982], [10.484, 10.491, 18.209], [9.067, 9.462, 13.38], [5.107, 0.517, 13.351], [4.884, 8.159, 15.075]]}, "structure_after_r2SCAN": {"cell_angstrom": [10.5, 10.5, 29.0], "elements": "O O Si O O O O O O O Si O O O Si Si O O Si Si O O Si Si O O Si O Si Si O Si Si Si Si Si O Si Si O Si O Si O O O O O Si O O O O O O Si O O O O O O O Si O O Si O O O O O Hf O O Hf O O O O O Hf Hf Hf O Hf O O O O Hf O O O Hf O O Hf Hf O O O O O O O Hf O O O Hf Hf Hf O O O O O O O O Hf O O O Hf Hf Hf O Hf O Hf O O Hf O O O O Hf Hf Hf O O La O O O Al O O La La O O La La O La Al O O O O", "tags": "01011101001011010000100101111100011100000000010100001111011111011111100021121221221111222221221111221121121221112112212122112112122221121122122111111111111111111111", "positions_angstrom": [[8.918, 8.432, 8.252], [3.854, 8.659, 12.406], [9.775, 1.052, 7.018], [7.968, 0.729, 10.676], [0.414, 8.641, 9.865], [6.181, 2.552, 10.901], [4.837, 8.443, 7.85], [3.826, 4.861, 11.793], [6.283, 1.078, 8.466], [0.777, 1.049, 6.431], [7.95, 3.35, 15.01], [5.702, 6.305, 5.422], [3.206, 9.468, 9.742], [4.811, 6.315, 9.794], [7.134, 6.383, 6.294], [3.499, 8.339, 14.04], [3.78, 4.45, 5.167], [2.109, 9.531, 5.306], [1.842, 8.138, 6.148], [5.511, 2.351, 7.82], [8.484, 7.47, 15.949], [2.535, 3.349, 7.121], [4.111, 5.93, 5.818], [9.425, 4.627, 10.113], [6.579, 3.515, 7.598], [2.346, 7.12, 14.014], [0.326, 1.829, 9.683], [2.39, 6.775, 10.669], [0.945, 6.547, 13.439], [9.566, 7.814, 9.636], [4.159, 5.885, 7.441], [8.142, 3.76, 7.32], [2.794, 3.078, 8.69], [1.669, 1.302, 12.135], [3.415, 5.614, 10.355], [2.595, 4.141, 12.662], [8.94, 2.442, 6.719], [2.239, 0.499, 6.004], [9.228, 8.556, 6.662], [8.087, 7.658, 5.892], [5.133, 6.892, 8.285], [8.111, 5.044, 6.295], [3.501, 2.99, 5.856], [4.367, 2.756, 8.889], [4.866, 2.257, 6.346], [0.507, 0.919, 11.032], [2.849, 6.98, 5.499], [8.074, 7.126, 13.198], [3.508, 9.333, 8.18], [3.264, 0.193, 7.286], [6.653, 6.576, 7.836], [2.259, 8.384, 7.717], [7.082, 2.615, 13.822], [1.313, 5.144, 12.691], [2.104, 2.84, 11.855], [4.508, 10.15, 12.078], [0.204, 7.961, 6.204], [2.638, 4.497, 9.483], [-0.027, 3.334, 10.205], [0.139, 7.674, 12.586], [8.604, 8.187, 10.897], [3.11, 0.57, 12.105], [8.663, 4.085, 8.83], [6.48, 1.097, 10.194], [5.401, -0.035, 10.765], [8.548, 4.559, 11.452], [9.036, 8.183, 12.459], [1.842, 1.899, 9.14], [9.858, 6.174, 9.72], [9.102, 10.183, 6.409], [2.8, 1.732, 5.074], [9.939, 0.973, 8.638], [10.507, 8.423, 22.935], [5.237, 8.263, 19.627], [5.218, 5.596, 19.686], [7.006, 3.175, 22.937], [1.733, 5.58, 19.693], [1.76, 4.468, 23.309], [3.507, 1.7, 21.548], [3.444, 8.051, 17.749], [10.505, 9.674, 21.351], [3.507, 3.174, 22.935], [5.097, 1.454, 17.91], [10.482, 9.447, 19.248], [8.666, 8.325, 19.137], [8.914, 6.868, 17.794], [8.757, 2.029, 23.362], [3.507, 6.951, 21.55], [7.008, 6.95, 21.549], [8.755, 9.718, 23.309], [8.757, 5.838, 21.836], [8.851, 10.795, 19.654], [10.508, 6.952, 21.546], [1.756, 2.027, 23.36], [1.784, 1.586, 18.049], [-0.083, 6.051, 14.609], [3.411, 10.762, 17.788], [10.461, 4.16, 19.209], [3.507, 8.424, 22.936], [5.256, 2.028, 23.361], [1.724, 10.802, 19.717], [7.01, 0.652, 18.002], [10.506, 1.701, 21.549], [3.465, 5.578, 17.71], [7.026, 5.849, 17.812], [5.257, 7.278, 23.361], [5.203, 6.989, 18.084], [7.006, 9.673, 21.353], [10.506, 4.425, 21.355], [5.166, 0.313, 19.681], [6.958, 9.547, 19.221], [8.817, 1.492, 17.631], [7.008, 8.423, 22.936], [1.724, 8.271, 19.618], [0.075, 2.832, 17.593], [5.252, 4.468, 23.31], [8.753, 4.47, 23.311], [5.403, 0.95, 16.019], [7.007, 1.701, 21.549], [3.465, 2.792, 17.592], [8.759, 7.277, 23.362], [5.257, 0.587, 21.836], [8.87, 5.609, 19.656], [1.768, 3.1, 19.453], [3.506, 4.424, 21.351], [3.562, 4.19, 19.144], [7.081, 4.392, 19.238], [1.755, 0.588, 21.834], [6.445, 8.529, 17.478], [5.256, 5.838, 21.837], [5.256, 9.718, 23.31], [8.755, 0.589, 21.836], [7.006, 4.423, 21.353], [10.586, 5.51, 17.602], [3.468, 9.415, 19.296], [1.755, 9.718, 23.307], [8.763, 0.437, 15.853], [8.625, 3.099, 19.153], [3.507, 9.672, 21.352], [10.507, 3.174, 22.937], [1.802, 6.886, 18.167], [1.756, 5.838, 21.837], [1.755, 7.278, 23.361], [5.495, 3.159, 19.01], [3.647, 1.304, 14.735], [3.009, 3.696, 14.142], [7.635, 4.926, 14.715], [9.502, 3.058, 14.547], [2.009, 8.347, 10.231], [0.846, 1.087, 13.484], [1.64, 1.541, 15.968], [6.472, 4.308, 12.231], [6.686, 9.512, 15.287], [2.664, 9.598, 14.654], [0.212, 8.091, 17.572], [0.336, 10.029, 15.37], [0.856, 3.783, 15.534], [7.763, 2.971, 16.57], [8.853, 1.348, 12.631], [8.628, 6.346, 14.64], [10.612, 10.762, 17.716], [8.963, 9.584, 13.28], [5.331, 0.061, 13.401], [4.843, 7.996, 14.838]]}, "run_times": ["melt and quench of 2 cells with the learned potential PET-MAD, 64 runs (164 atoms): 2,437 to 4,564 s each on 4 vCPUs (AMD EPYC, Intel Xeon).", "r²SCAN relaxation, 128 runs (164 atoms): 139 to 1,220 s each on 16 vCPUs (AMD EPYC, Intel Xeon).", "HSE06 single point, 4 runs (164 atoms): 522 to 1,167 s each on 16 vCPUs (AMD EPYC, Intel Xeon)."]}